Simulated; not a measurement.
{"formula": "Tl2U3MoO12", "space_group": "C2/m", "property": "orbital make-up of the electronic states", "method": {"name": "r²SCAN+U (U = 1 eV on uranium and 2.7 eV on Mo), with Löwdin's projections of the states", "program": "dft", "known_error": "We haven't tested it with a U on an f shell, and without a U another choice of orbitals often changes a share by 10 to 60% of itself, and typically moves a centre by 0.1 eV, or by 0.3 for an early metal's d and 0.7 for a metal's p."}, "notes": ["The DFT code projects the states on free atoms' orbitals, made orthogonal by Löwdin's method, and our own script averages over energy, so counts and shares are approximate.", "A shell's centre is the mean energy of the middle 80% of its filled states, over all its element's atoms, and its marks are the means around their 10% and 90% points. Its count includes its share of the bonds, so a formally empty shell has one too.", "What a shell has below the lowest energy that is counted, as in the 2s bands of N, O and F, is left out, so its count can be short.", "Energies are from the valence-band top, and states are counted down to −12 eV, or −17 for Tl 6s. A shell may have gaps between its marks, so its centre is a mean and needn't be a level. Weight in a distant band can pull a mark far out, and the centre too.", "The U lowers the filled states of the shell that it acts on and raises the empty ones, so these figures depend on its size.", "In reality the 5f states of U are much changed by spin–orbit coupling and by correlation, which are left out, so their figures are only a rough guide.", "The shares of the highest filled and the lowest empty state are means over any states that are degenerate with them. Those within 0.3 eV can differ, since a flatter band nearby can outweigh that state.", "The rest of the states lies in shells that aren't named, such as most elements' outer s, or in no orbital, as between the atoms. Most metals' empty p shells aren't projected on, so their neighbours' counts and shares take in part of that weight.", "The d shell of U is wide enough to take in part of the neighbours' states, so its weight in the filled states can be too high.", "These states are calculated without spin–orbit coupling, which would split Tl 6p.", "The remaining notes are on the crystal's structure and ground state.", "The gap in r²SCAN+U may be too narrow, but a U on Mo or W can also open a gap in a crystal that is really a metal.", "r²SCAN+U can choose the wrong magnetic order, or give one to a crystal that really has none.", "With a U, an order of the d orbitals can distort a crystal far more than it really does."], "caution": "The crystal's structure or ground state is in some doubt; see the notes after the results.", "structure": {"cell": {"a": 12.995, "b": 7.946, "c": 7.641, "beta": 122.46}, "sites": [["Tl", "4i", 0.3137, 0, 0.9677], ["U", "2a", 0, 0, 0], ["U", "4f", 0.25, 0.25, 0.5], ["Mo", "2c", 0, 0, 0.5], ["O", "4i", 0.0605, 0, 0.8132], ["O", "4i", 0.3153, 0, 0.574], ["O", "8j", 0.1262, 0.1741, 0.5693], ["O", "8j", 0.1306, 0.1912, 0.1858]], "relaxed_in": "r²SCAN+U (U = 1 eV on uranium and 2.7 eV on Mo)", "starting_structure": "a calculated one from the Alexandria database"}, "values": {"filled_shells": {"Tl 6s": {"electrons_per_atom": 1.9, "centre_eV": -4.1, "lower_mark_eV": -5.9, "upper_mark_eV": -2.4}, "Tl 6p": {"electrons_per_atom": 0.4, "centre_eV": -3.48, "lower_mark_eV": -5.4, "upper_mark_eV": -1.6}, "U 6d": {"electrons_per_atom": 1.7, "centre_eV": -4.46, "lower_mark_eV": -5.8, "upper_mark_eV": -2.8}, "U 5f": {"electrons_per_atom": 2.4, "centre_eV": -3.06, "lower_mark_eV": -4.4, "upper_mark_eV": -1.5}, "Mo 4d": {"electrons_per_atom": 3.6, "centre_eV": -3.72, "lower_mark_eV": -6.0, "upper_mark_eV": -0.2}, "O 2p": {"electrons_per_atom": 4.6, "centre_eV": -3.32, "lower_mark_eV": -5.3, "upper_mark_eV": -1.7}}, "shares_within_0.3_eV_of_the_valence_band_top_percent": {"Mo 4d": 45, "O 2p": 35, "U 5f": 13, "U 6d": 3, "Tl 6p": 1, "the rest": 3}, "shares_within_0.3_eV_of_the_conduction_band_bottom_percent": {"U 5f": 92, "Mo 4d": 5, "O 2p": 1}, "shares_of_the_highest_filled_state_percent": {"Mo 4d": 49, "O 2p": 44, "U 6d": 4, "Tl 6p": 1, "the rest": 2}, "shares_of_the_lowest_empty_state_percent": {"U 5f": 69, "Mo 4d": 26, "O 2p": 3, "Tl 6p": 2, "the rest": 1}, "other_spins_edge_below_the_valence_band_top_eV": 1.15, "other_spins_edge_above_the_conduction_band_bottom_eV": 0.19, "top_and_bottom_have_opposite_spins": false}, "ground_state": {"method": "r²SCAN+U", "program": "dft", "energy_above_hull_meV_per_atom": 98, "magnetic_order": "ferromagnetic"}, "notes_on_the_results": {"notes": ["The remaining notes are on the crystal's structure and ground state.", "The crystal's relaxation began in space group R-3m with 18 atoms in the primitive cell, and didn't keep that symmetry.", "The electrons with a U may settle in several states, and this is the lowest that a search found in this cell."]}, "run_times": {"this_property": ["r²SCAN+U single point with density of states (18 atoms, 5×5×5 k-mesh, 9×9×9 k-mesh for the density of states, spin-polarised): 3.1 min on 16 vCPUs (Intel Xeon)."]}}